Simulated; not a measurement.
{"formula": "La2CF2", "space_group": "P-3m1", "property": "spin–orbit splittings at the band edges", "method": {"name": "r²SCAN with spin–orbit coupling", "program": "dft", "known_error": "In our tests on 11 semiconductors with no atom heavier than tellurium, r²SCAN's split-off energies were typically 5% under the measured ones (in Carrier and Wei, arXiv:cond-mat/0403409), while its gaps are usually too narrow, and its spin splittings have had only one test against measurement (Sakano et al., arXiv:1205.3005)."}, "notes": ["The bands, and so the gap, were made self-consistent with spin–orbit coupling, with no atom moved.", "The crystal has an inversion, which with time reversal keeps every level twofold, so no band's spins are split."], "values": {"r²SCAN_gap_without_the_coupling_eV": 1.04, "r²SCAN_gap_with_the_coupling_eV": 1.0, "valence_top_at": "M", "conduction_bottom_at": "M", "valence_spin_splitting_meV": 0, "valence_spin_splitting_coefficient_α_eV_Å": 0, "conduction_spin_splitting_meV": 0, "conduction_spin_splitting_coefficient_α_eV_Å": 0}, "structure": {"cell": {"a": 3.948, "c": 6.756}, "sites": [["La", "2d", "1/3", "2/3", 0.219], ["C", "1a", 0, 0, 0], ["F", "2d", "1/3", "2/3", 0.6133]], "relaxed_in": "r²SCAN", "starting_structure": "a calculated one from the Open Quantum Materials Database"}, "ground_state": {"method": "r²SCAN", "program": "dft", "energy_above_hull_meV_per_atom": 4, "magnetic_order": "none"}, "notes_on_the_results": {"notes": ["Without the coupling, neither edge is a threefold level that lies clear of the other bands, so no split-off energy is given.", "The remaining notes are on the crystal's structure and ground state.", "At its size, the gap in r²SCAN is typically 20 to 40% too narrow, by our tests, and can be under half the real one."]}, "run_times": {"this_property": ["r²SCAN+SOC single point with band energies (5 atoms, 144 k-points, with a search for the band edges over many further k-points): 8 s on 16 vCPUs (AMD EPYC)."]}}